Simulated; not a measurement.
{"formula": "Ca2Ni3IrP4", "space_group": "P-4m2", "property": "magnetic moments under pressure", "method": {"name": "r²SCAN, from cells of slightly less and more volume with the shape and atoms relaxed, at 0 K", "program": "dft", "known_error": "In our tests of r²SCAN on three strongly magnetic metals, the net moment's fall with pressure was within 12% of the measured one in two of them, but three times too small in YFe₂, and in 29 crystals whose d ln m/d ln V was 1 or more, another meta-GGA found no magnetic order in half, and typically differed by a factor of two in the rest."}, "notes": ["The values leave out spin–orbit coupling.", "The remaining notes are on the crystal's structure and ground state.", "r²SCAN can give a metal moments that are too large, or that the real one lacks, and can choose the wrong order."], "caution": "The crystal's structure or ground state is in some doubt; see the notes after the results.", "values": {"log_moment_slope_with_log_volume": 1.61, "hydrostatic_bulk_modulus_GPa": 138}, "structure": {"cell": {"a": 3.959, "c": 9.374}, "sites": [["Ca", "2g", 0, 0.5, 0.2608], ["Ni", "1a", 0, 0, 0], ["Ni", "2g", 0, 0.5, 0.6162], ["Ir", "1b", 0.5, 0.5, 0], ["P", "1c", 0.5, 0.5, 0.5], ["P", "1d", 0, 0, 0.5], ["P", "2g", 0, 0.5, 0.8584]], "relaxed_in": "r²SCAN", "starting_structure": "a calculated one from the Alexandria database"}, "ground_state": {"method": "r²SCAN", "program": "dft", "energy_above_hull_meV_per_atom": 73, "magnetic_order": "antiferromagnetic", "kind_of_order_is_decided_in_this_method": false}, "notes_on_the_results": {"notes": ["With 2% less and more volume (steps of 0.02 in ln V), and the shape and atoms relaxed, in the same magnetic order, the pressure changes by +2.89 and −2.62 GPa, which is a bulk modulus of 138 GPa. Each 1% of volume changes a by 0.36% and c by 0.29%.", "The integral of the spin density's size, which is 0.08 μB per atom, changes by −3.29% when squeezed and by +3.17% when stretched, so d ln m/d ln V is 1.61.", "The remaining notes are on the crystal's structure and ground state.", "The magnetic order is undecided, since the lowest states are too close to rank with confidence."]}, "run_times": {"this_property": ["r²SCAN relaxation in a fixed cell, 5 runs (20 atoms, 392 k-points, spin-polarised): from 72 s (2 steps) to 3.1 min (4 steps) on 16 vCPUs (Intel Xeon), summing to 12 min."]}}